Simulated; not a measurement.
{"formula": "Na2LiCe3S6", "space_group": "C2/m", "property": "Bader charges", "method": {"name": "r²SCAN, with Bader's analysis of the density", "program": "our DFT code", "known_error": "In our tests on over 100 crystals, our DFT code's and VASP's mean charges of an element differed by 0.01 e in the median, and by about 0.3 e at most, in perchlorates, where our DFT code's match a calculation with all the electrons."}, "notes": ["A Bader charge is not an oxidation state: in a salt it's usually smaller, and in an alloy it also counts how the atoms share the space.", "Our own script averages the atoms' charges, and gives any maximum of the density on a bond between two like atoms of a non-metal or metalloid to those atoms.", "The remaining notes are on the crystal's structure and ground state.", "r²SCAN leaves the 4f electron of trivalent Ce at the Fermi level, which can make an insulator a metal. A partly filled 4f shell has several states in r²SCAN, and a calculation can end in one that is up to 0.1 eV per atom above the lowest.", "Beside the open 4f shell of trivalent Ce, Eu or Yb, the gap in r²SCAN usually opens at the 4f levels, and was 4 to 8 times too narrow in our tests on five oxides.", "r²SCAN can choose the wrong magnetic order, or give one to a crystal that really has none."], "caution": "The crystal's structure or ground state is in some doubt; see the notes after the results.", "structure": {"cell": {"a": 7.193, "b": 12.457, "c": 6.91, "beta": 110.31}, "sites": [["Na", "4g", 0, 0.3335, 0], ["Li", "2a", 0, 0, 0], ["Ce", "2d", 0, 0.5, 0.5], ["Ce", "4h", 0, 0.1669, 0.5], ["S", "4i", 0.2427, 0, 0.741], ["S", "8j", 0.2492, 0.3354, 0.7412]], "relaxed_in": "r²SCAN", "starting_structure": "a calculated one from the Alexandria database"}, "values": {"mean_charges_e": {"Na": 0.86, "Li": 0.92, "Ce": 1.87, "S": -1.38}, "mean_basin_volumes_Å3": {"Na": 9.4, "Li": 4.5, "Ce": 20.3, "S": 34.4}}, "ground_state": {"method": "r²SCAN", "program": "our DFT code", "energy_above_hull_meV_per_atom": 19, "magnetic_order": "ferromagnetic", "kind_of_order_is_decided_in_this_method": false}, "notes_on_the_results": {"notes": ["The remaining notes are on the crystal's structure and ground state.", "The magnetic order is undecided, since the lowest states are too close to rank with confidence.", "The gap depends on the order: in r²SCAN and on the same k-points, another state, with opposed spins and no net moment, has a gap that is 0.08 eV wider."]}, "run_times": {"this_property": ["Our DFT code, r²SCAN single point with Bader charges (12 atoms, 160 k-points, spin-polarised): 2.2 min on 16 vCPUs (Intel Xeon)."]}}